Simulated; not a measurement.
{"formula": "Cs2CaZnBi2", "space_group": "Ibam", "property": "electric field gradients and quadrupole couplings", "method": {"name": "r²SCAN+rVV10", "program": "dft", "known_error": "In our tests on 74 crystals, 83 quadrupole couplings of various elements lay typically 10% from the measured ones, and within 25% four times in five, though small ones can be far off."}, "notes": ["The gradients are for atoms at rest. Vzz is the tensor's principal value of largest size. A coupling is the size of eQVzz/h, for the isotope's tabulated quadrupole moment Q (Stone, IAEA, INDC(NDS)-0833, 2021, and for Bi arXiv:2503.19488). The gradients are calculated with harder PAW data than usual, which can change the gradients at elements other than Bi by about a tenth.", "Spin–orbit coupling is left out, which can move the gradients at and beside Bi. In our tests it moved some heavy elements' by next to nothing, and Bi's in Bi₂Se₃ by over half.", "The remaining notes are on the crystal's structure and ground state.", "The ground state's two gaps alone don't show whether spin–orbit coupling has inverted the bands.", "Without spin–orbit coupling, the gap in r²SCAN+rVV10 of a compound of Pb, Bi or Po can be far wider than the real one, as it is in PbTe and Bi₂Te₃.", "With spin–orbit coupling a gap in r²SCAN+rVV10 is usually too narrow, unless the bands are inverted, so it needn't be nearer the real one than the gap without."], "structure": {"cell": {"a": 7.285, "b": 17.414, "c": 7.413}, "sites": [["Cs", "8j", 0.2444, 0.3235, 0], ["Ca", "4a", 0, 0, 0.25], ["Zn", "4b", 0.5, 0, 0.25], ["Bi", "8j", 0.2196, 0.5895, 0]], "relaxed_in": "r²SCAN+rVV10", "starting_structure": "a calculated one from the Alexandria database"}, "values": {"sites": {"Cs": {"Vzz_1e21_V_per_m2": -4.6, "asymmetry": 0.39, "isotope": "133Cs", "quadrupole_coupling_size_MHz": 0.382, "highest_NQR_line_MHz": 0.08}, "Ca": {"Vzz_1e21_V_per_m2": 2.57, "asymmetry": 0.35, "isotope": "43Ca", "quadrupole_coupling_size_MHz": 2.54, "highest_NQR_line_MHz": 0.537}, "Zn": {"Vzz_1e21_V_per_m2": -1.21, "asymmetry": 0.27, "isotope": "67Zn", "quadrupole_coupling_size_MHz": 3.58, "highest_NQR_line_MHz": 1.06}, "Bi": {"Vzz_1e21_V_per_m2": -38.9, "asymmetry": 0.33, "Vzz_axis": "at 88° to its shortest bond (to Zn)", "isotope": "209Bi", "quadrupole_coupling_size_MHz": 397, "highest_NQR_line_MHz": 65.5}}}, "ground_state": {"method": "r²SCAN+rVV10", "program": "dft", "energy_above_hull_meV_per_atom": 28, "magnetic_order": "none"}, "notes_on_the_results": {"notes": ["By Löwdin's projections, Bi's p orbital along the axis of Vzz holds 1.43 electrons, and the two across it 1.36 each on average. These counts move charge from anions to cations, so they compare only between sites with like neighbours, and to about 0.03 electron. In our tests an imbalance of under 0.2 electron followed the gradient poorly."]}, "run_times": {"this_property": ["r²SCAN+rVV10 single point with electric field gradients (12 atoms, 75 k-points, 800 eV cutoff): 2.4 min on 4 vCPUs (Intel Xeon).", "r²SCAN+rVV10 single point (12 atoms, 75 k-points): 63 s on 4 vCPUs (Intel Xeon).", "Together these used 14 vCPU-minutes."]}}